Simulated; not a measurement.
{"formula": "Cd4ZnO5", "space_group": "R3m", "property": "phonon spectrum", "method": {"name": "harmonic phonons by finite displacements in r²SCAN", "program": "The DFT code for the forces and phonopy 4.13 for the interpolation, with our own scripts for the force constants and sums", "known_error": "In our tests of r²SCAN on insulators without moments, the highest optical frequency at Γ, without any longitudinal shift, was typically 1.3% from the measured one (91 crystals) and the entropy at 298 K 1.2% (62), with nine in ten within about 6 and 4%, but one soft polar mode was 30% too low."}, "notes": ["The force constants are from frozen waves at 8 distinct wavevectors, on a superlattice that is at least 13 Å across. The softest waves were calculated again with more k-points.", "The sums over the modes are given whether or not the crystal survives to each temperature, and leave out anharmonicity and thermal expansion.", "An instability between the calculated wavevectors could be missed, as could a weak one to a uniform strain.", "The Debye temperature is that of a Debye spectrum with the same mean frequency, and can lie far from the usual one, which rests on the sound waves.", "Wavevectors q are in the reciprocal axes of the conventional cell.", "The remaining notes are on the crystal's structure and ground state.", "The gap of an oxide of Zn, Cd, In or tetravalent Sn in r²SCAN is often half the real one."], "caution": "Some of these results are doubtful; see the notes after them.", "values": {"has_imaginary_modes": false, "highest_frequency_cm-1": 554, "optical_frequencies_at_gamma_cm-1": [26, 26, 28, 28, 37, 37, 65, 65, 112, 122, 181, 204, 262, 262, 352, 352, 362, 362, 373, 374, 374, 386, 386, 483, 496, 498, 550], "frequencies_at_zone_boundary_cm-1": {"q = (0, 0, 3/2)": [14, 14, 16, 16, 34, 34, 35, 35, 59, 64, 65, 65, 154, 167, 207, 262, 262, 351, 351, 363, 363, 374, 374, 386, 386, 468, 483, 495, 499, 554], "q = (1/2, 0, 1/2)": [46, 47, 57, 60, 66, 80, 81, 92, 107, 115, 170, 172, 181, 197, 207, 302, 383, 386, 394, 401, 406, 418, 423, 432, 433, 474, 477, 480, 491, 509], "q = (0, 1/2, 1)": [48, 53, 58, 63, 65, 69, 78, 95, 107, 116, 171, 173, 178, 197, 208, 302, 383, 388, 395, 405, 406, 413, 418, 433, 437, 474, 478, 479, 491, 509]}, "dispersion_cm-1": {"(ζ, 0, 0)": {"ζ = 0": [0, 0, 0, 26, 26, 28, 28, 37, 37, 65, 65, 112, 122, 181, 204, 262, 262, 352, 352, 362, 362, 373, 374, 374, 386, 386, 483, 496, 498, 550], "ζ = 3/4": [35, 46, 46, 49, 56, 56, 74, 91, 93, 105, 121, 142, 156, 169, 200, 283, 358, 369, 379, 389, 391, 399, 403, 418, 429, 473, 481, 485, 489, 527], "ζ = 3/2": [48, 53, 58, 63, 65, 69, 78, 95, 107, 116, 171, 173, 178, 197, 208, 302, 383, 388, 395, 405, 406, 413, 418, 433, 437, 474, 478, 479, 491, 509]}, "(ζ, ζ, 0)": {"ζ = 0": [0, 0, 0, 26, 26, 28, 28, 37, 37, 65, 65, 112, 122, 181, 204, 262, 262, 352, 352, 362, 362, 373, 374, 374, 386, 386, 483, 496, 498, 550], "ζ = 1/3*": [62, 64, 66, 78, 92, 96, 97, 102, 112, 129, 167, 167, 168, 183, 201, 356, 365, 401, 417, 420, 422, 431, 435, 438, 451, 463, 466, 466, 477, 503], "ζ = 1/2": [48, 53, 58, 63, 65, 69, 78, 95, 107, 116, 171, 173, 178, 197, 208, 302, 383, 388, 395, 405, 406, 413, 418, 433, 437, 474, 478, 479, 491, 509]}, "(0, 0, ζ)": {"ζ = 0": [0, 0, 0, 26, 26, 28, 28, 37, 37, 65, 65, 112, 122, 181, 204, 262, 262, 352, 352, 362, 362, 373, 374, 374, 386, 386, 483, 496, 498, 550], "ζ = 3/4*": [8, 8, 22, 22, 31, 31, 32, 36, 36, 65, 65, 89, 141, 175, 206, 262, 262, 352, 352, 363, 363, 374, 374, 386, 386, 414, 483, 497, 503, 553], "ζ = 3/2": [14, 14, 16, 16, 34, 34, 35, 35, 59, 64, 65, 65, 154, 167, 207, 262, 262, 351, 351, 363, 363, 374, 374, 386, 386, 468, 483, 495, 499, 554]}}, "density_of_states": {"bin_width_cm-1": 40, "percent_of_modes": [3, 18, 13, 4, 9, 3, 1, 2, 2, 13, 15, 8, 8, 1]}, "mean_frequency_cm-1": 264, "mean_frequency_by_element_cm-1": {"Cd": 120, "Zn": 157, "O": 401}, "debye_temperature_of_the_mean_frequency_K": 506, "widest_gap_cm-1": 54, "branch_groups": [{"branches": 15, "range_cm-1": [0, 208], "kinetic_energy_percent": {"Cd": 74, "Zn": 19}}, {"branches": 15, "range_cm-1": [262, 554], "kinetic_energy_percent": {"O": 93}}], "zero_point_energy_meV_per_atom": 49.1, "vibrational_free_energy_meV_per_atom": {"50 K": 48, "100 K": 44, "200 K": 28, "298 K": 3, "600 K": -114, "1000 K": -325}, "vibrational_entropy_J_per_K_mol_atoms": {"50 K": 4.4, "100 K": 10.6, "200 K": 20.7, "298 K": 28.5, "600 K": 44.4, "1000 K": 56.7}, "isochoric_heat_capacity_J_per_K_mol_atoms": {"50 K": 6.7, "100 K": 11.3, "200 K": 17.9, "298 K": 21.0, "600 K": 23.8, "1000 K": 24.5}, "isochoric_specific_heat_at_298_K_J_per_g_K": 0.354, "mean_on_site_force_constant_N_per_m": {"Cd": 154, "Zn": 123, "O": 161}, "rms_displacement_along_one_axis_at_298_K_Å": null, "rms_displacement_along_one_axis_at_0_K_Å": null, "rms_displacement_by_axis_at_298_K_Å": null}, "structure": {"cell": {"a": 3.489, "c": 43.648}, "sites": [["Cd", "3a", 0, 0, 0], ["Cd", "3a", 0, 0, 0.1951], ["Cd", "3a", 0, 0, 0.4025], ["Cd", "3a", 0, 0, 0.5975], ["Zn", "3a", 0, 0, 0.7985], ["O", "3a", 0, 0, 0.0499], ["O", "3a", 0, 0, 0.245], ["O", "3a", 0, 0, 0.4529], ["O", "3a", 0, 0, 0.6475], ["O", "3a", 0, 0, 0.8428]], "relaxed_in": "r²SCAN", "starting_structure": "a calculated one from the Alexandria database"}, "ground_state": {"method": "r²SCAN", "program": "dft", "energy_above_hull_meV_per_atom": 110, "magnetic_order": "none"}, "notes_on_the_results": {"notes": ["With so small a gap the electrons are smeared by 0.15 eV, as a metal's are, which can put some of them across it.", "The band gap in r²SCAN is too small for Born charges, so the LO–TO splitting is left out near Γ, and the top of each band of modes may be too low. So may the highest frequency, and any gap between the bands may be too wide or not be real.", "No mode is imaginary at the wavevectors that were calculated. Between them the interpolation dips to 5i cm⁻¹ in a few modes, which is probably its own error.", "The zone's boundary is listed only where a wave doubles the cell. The softest mode there has 67% of its kinetic energy on Cd, 19% on Zn and 14% on O, and moves the atoms mostly perpendicular to c.", "The displacements are unsettled and may be far off, and the sums at 50 to 200 K are less sure than the rest, since they rest on the longest waves, which the interpolation makes too soft.", "The dispersion's lines are in the reciprocal axes of the conventional cell, and run from Γ up to the wave that doubles the primitive cell. A point with * is interpolated, which is least sure for the lowest branches, and can make a real mode imaginary. Here the interpolation may well make the lowest modes too soft. Without the LO–TO splitting, its longitudinal modes may be too low at ζ = 0, and any interpolated point is less sure."]}, "run_times": {"this_property": ["r²SCAN single point (10 atoms, 800 k-points): 50 s on 4 vCPUs (Intel Xeon).", "r²SCAN single point, 151 runs: from 21 s (10 atoms, 800 k-points) to 6.8 min (40 atoms, 200 k-points) on 16 vCPUs, summing to 5.3 h.", "phonopy, phonon spectrum and thermal properties from given force constants (10 atoms): 2 s on 4 vCPUs (AMD EPYC).", "phonopy, phonon density of states from given force constants (10 atoms): 2 s on 4 vCPUs (AMD EPYC).", "phonopy, phonon dispersion from given force constants (10 atoms): 2 s on 4 vCPUs (AMD EPYC).", "Together these used 85 vCPU-hours."]}}